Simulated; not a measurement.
{"formula": "Cu2CoSnSe4", "space_group": "I-42m", "property": "surface energy and band edges", "of": {"face": "(1 1 0)", "terminations": ["Se, with 2 Cu at 0.11 Å beneath it as cut", "CoSnSe2, with Se at 1.89 Å beneath it as cut"]}, "method": {"name": "r²SCAN on a slab", "program": "dft", "known_error": "Magnets with a gap are untested, and on ten faces of other crystals ionisation energies were on average 0.8 eV too low in r²SCAN and 0.4 eV off in HSE06, and up to 1.7 and 1.1 too low."}, "notes": ["Those differ slightly, which adds to the error of any difference between the runs, and can by itself fail a check.", "The slab was started in the crystal's magnetic order, and no other was tried at the face.", "The band edges given are the crystal's own.", "The surface stress is rough: in our test on one face of a metal, it went from 0.8 to 1.9 N/m with the mesh and the thickness.", "The moments are sizes, for each element's outermost atoms, however deep those lie. Each is within a sphere whose radius is about 0.4 of its atom's shortest bond, so a change in that bond at the face changes the value by that alone.", "The cut breaks 4.4 Cu–Se (2.40 Å), 2.2 Co–Se (2.41 Å) and 2.2 Sn–Se (2.59 Å) bonds per nm², for the two new faces together.", "The slab's two sides differ, so its energy and stress are their means, and any pair of numbers is in the order of the terminations.", "The slab's atoms weren't shaken in DFT, so any distortion that orders the orbitals at the face may have been missed. In our tests with a U on six faces whose ions have a choice of orbitals, shaking lowered two surface energies, by 12 and 23%.", "The slab is bare and stoichiometric. A learned potential (PET-OMat) chose its cut and starting positions, from which r²SCAN relaxed it, with its middle held. A reconstruction may have been missed.", "The values leave out spin–orbit coupling.", "The remaining notes are on the crystal's structure and ground state.", "r²SCAN can choose the wrong magnetic order, or give one to a crystal that really has none."], "caution": "Some of these results are doubtful; see the notes after them.", "structure": {"cell": {"a": 5.667, "c": 11.283}, "sites": [["Cu", "4d", 0, 0.5, 0.25], ["Co", "2a", 0, 0, 0], ["Sn", "2b", 0, 0, 0.5], ["Se", "8i", 0.2359, 0.2359, 0.1328]], "relaxed_in": "r²SCAN", "starting_structure": "a measured one from the Crystallography Open Database", "slab": {"atoms": 80, "thickness_A": 20.0, "surface_cell": {"a": 6.92, "b": 13.28, "gamma": 79.8}}}, "values": {"mean_surface_energy_J_per_m2": 0.52, "ionisation_energy_eV": [5.47, 5.19], "electron_affinity_eV": [5.1, 4.81], "work_function_eV": [5.47, 5.19], "mean_tensile_surface_stress_averaged_over_directions_N_per_m": 0.4, "outer_atoms_move_out_from_slab_middle_A": [{"Se": 0.02}, {"Se": 0.04, "Sn": 0.27, "Co": -0.49}], "moment_within_spheres_of_topmost_atoms_μB": [{"Co": 2.22}, {"Co": 2.29}], "their_moment_within_spheres_in_the_crystal_μB": [{"Co": 2.27}, {"Co": 2.27}]}, "ground_state": {"method": "r²SCAN", "program": "dft", "energy_above_hull_meV_per_atom": 0, "magnetic_order": "antiferromagnetic"}, "notes_on_the_results": {"notes": ["The slab has no gap. That may be because its faces have states of their own or charge passes between them, but also because its d or f electrons have filled other orbitals than in the crystal, so all its values are doubtful.", "A calculation of the band edges in HSE06 failed.", "The remaining notes are on the crystal's structure and ground state.", "Without a U, the gap in r²SCAN of a compound with moments on an open d shell can be several times too narrow."]}, "run_times": {"this_property": ["The learned potential PET-OMat, first guess at the structure, which DFT may not use (16 atoms): 10 s on 4 vCPUs (AMD EPYC).", "The learned potential PET-OMat, screening and relaxations of candidate slabs, 3 runs (at most 96 atoms): from 64 s (1 face) to 3.9 min (13 faces) on 16 vCPUs, summing to 6.7 min.", "r²SCAN relaxation in a fixed cell, 6 runs (spin-polarised, cell with vacuum): from 55 s (32 atoms, 8 k-points, 4 steps) to 17 min (64 atoms, 9 k-points, 8 steps) on 16 vCPUs (AMD EPYC), summing to 45 min.", "r²SCAN relaxation in a fixed cell (80 atoms, 18 k-points, spin-polarised, cell with vacuum, 4 steps): 5.3 min on 32 vCPUs (AMD EPYC).", "r²SCAN single point, 13 runs (spin-polarised): from 26 s (32 atoms, 6 k-points, cell with vacuum) to 16 min (48 atoms, 40 k-points, cell with vacuum) on 16 vCPUs (AMD EPYC), summing to 57 min.", "r²SCAN single point, 4 runs (spin-polarised, cell with vacuum): from 10 min (64 atoms, 36 k-points) to 22 min (80 atoms, 40 k-points) on 32 vCPUs, summing to 63 min.", "r²SCAN single point with band energies, 2 runs (spin-polarised): 24 s (16 atoms, 64 k-points, bands at 1 k-point) and 3.9 min (48 atoms, 15 k-points, bands at 18 k-points, cell with vacuum) on 16 vCPUs (AMD EPYC).", "r²SCAN single point with band energies (16 atoms, 25 k-points, bands at 1 k-point, spin-polarised): 21 s on 4 vCPUs (AMD EPYC).", "HSE06 single point with band energies (16 atoms, 25 k-points, bands at 6 k-points, spin-polarised): 3.0 min on 16 vCPUs (AMD EPYC).", "HSE06 single point (32 atoms, 6 k-points, spin-polarised, cell with vacuum): 5.8 min on 16 vCPUs (AMD EPYC).", "HSE06 single point (64 atoms, 4 k-points, spin-polarised, cell with vacuum): 13 min on 32 vCPUs (Intel Xeon).", "HSE06 single point, with its SCF unconverged (48 atoms, 6 k-points, spin-polarised, cell with vacuum): 16 min on 32 vCPUs (AMD EPYC).", "HSE06 single point, unfinished (48 atoms, 6 k-points, spin-polarised, cell with vacuum): 13 h on 32 vCPUs (AMD EPYC).", "r²SCAN single point (96 atoms, 36 k-points, spin-polarised, cell with vacuum): 5.2 h on 32 vCPUs (Intel Xeon).", "r²SCAN relaxation in a fixed cell (96 atoms, 16 k-points, spin-polarised, cell with vacuum, 6 steps): 15 min on 32 vCPUs (AMD EPYC).", "r²SCAN single point (96 atoms, 36 k-points, spin-polarised, cell with vacuum): 44 min on 32 vCPUs (Intel Xeon).", "r²SCAN single point (64 atoms, 4 k-points, spin-polarised, cell with vacuum): 3.2 min on 16 vCPUs (AMD EPYC).", "Together these used 684 vCPU-hours.", "These runs were for 4 cuts of its faces together."]}}